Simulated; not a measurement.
{"formula": "CrFe2Rh", "space_group": "I4/mmm", "property": "surface energy and work function", "of": {"face": "(1 0 1)", "termination": "half a plane of Cr, with Fe at 0.83 Å beneath it as cut"}, "method": {"name": "r²SCAN on a slab", "program": "dft", "known_error": "In our r²SCAN tests on four faces of Fe and Ni, work functions were 0.25 to 1.0 eV too low, and Fe's mean surface energy matched measurement; other magnets' are untested."}, "notes": ["The slab was started in the crystal's magnetic order, and no other was tried at the face.", "The surface stress is rough: in our test on one face of a metal, it went from 0.8 to 1.9 N/m with the mesh and the thickness.", "The moments are sizes, for each element's outermost atoms, however deep those lie. Each is within a sphere whose radius is about 0.4 of its atom's shortest bond, so a change in that bond at the face changes the value by that alone.", "The cut leaves half of one plane on each side, and a face that ends in a whole plane can have very different values.", "The cut breaks 25.7 Cr–Fe (2.64 Å), 12.9 Cr–Rh (2.63 Å), 12.9 Fe–Fe (2.63 Å) and 12.9 Fe–Rh (2.64 Å) bonds per nm², for the two new faces together.", "The slab is bare and stoichiometric. A learned potential (PET-OMat) chose its cut and starting positions, from which r²SCAN relaxed it. A reconstruction may have been missed, and no other thickness was tried.", "The remaining notes are on the crystal's structure and ground state.", "r²SCAN puts the magnetic metals Cr, Fe and Co too low in energy beside many of their compounds, so one that has been made can seem unstable, most of all where that element is among its competing phases.", "r²SCAN can give a metal moments that are too large, or that the real one lacks, and can choose the wrong order."], "values": {"surface_energy_J_per_m2": 2.3, "work_function_eV": 3.9, "tensile_surface_stress_averaged_over_directions_N_per_m": 1.5, "outer_atoms_move_out_from_slab_middle_A": {"Cr": -0.04}, "moment_within_spheres_of_topmost_atoms_μB": {"Cr": 3.69, "Fe": 3.14, "Rh": 0.56}, "their_moment_within_spheres_in_the_crystal_μB": {"Cr": 3.09, "Fe": 2.99, "Rh": 0.43}}, "structure": {"cell": {"a": 3.722, "c": 7.489}, "sites": [["Cr", "2a", 0, 0, 0], ["Fe", "4d", 0, 0.5, 0.25], ["Rh", "2b", 0, 0, 0.5]], "relaxed_in": "r²SCAN", "starting_structure": "a calculated one from the Alexandria database", "slab": {"atoms": 32, "thickness_A": 13.3, "surface_cell": {"a": 3.72, "b": 8.36, "gamma": 90.0}}}, "ground_state": {"method": "r²SCAN", "program": "dft", "energy_above_hull_meV_per_atom": 102, "magnetic_order": "ferrimagnetic"}, "notes_on_the_results": {"notes": ["Another cut of this face gives 2.27 J/m², as the mean of its two sides."]}, "run_times": {"this_property": ["The learned potential PET-OMat, first guess at the structure, which DFT may not use (4 atoms): 8 s on 4 vCPUs (Intel Xeon).", "The learned potential PET-OMat, screening and relaxations of candidate slabs, 3 runs (at most 96 atoms): from 20 s (1 face) to 82 s (13 faces) on 16 vCPUs, summing to 2.0 min.", "r²SCAN relaxation in a fixed cell, 4 runs (spin-polarised, cell with vacuum): from 85 s (12 atoms, 100 k-points, 5 steps) to 13 min (32 atoms, 50 k-points, 5 steps) on 16 vCPUs, summing to 23 min.", "r²SCAN single point, 5 runs (spin-polarised): from 61 s (12 atoms, 225 k-points, cell with vacuum) to 3.6 min (32 atoms, 105 k-points, cell with vacuum) on 16 vCPUs, summing to 11 min.", "r²SCAN single point, 3 runs (4 atoms, spin-polarised): from 2.3 min (4,050 k-points) to 13 min (4,092 k-points) on 4 vCPUs, summing to 21 min.", "Together these used 11 vCPU-hours.", "These runs were for 4 cuts of its faces together."]}}